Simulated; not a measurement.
{"formula": "Sr4NiFe3O12", "space_group": "Im-3m", "property": "magnetic moments under pressure", "method": {"name": "r²SCAN+U (U = 2.4 eV on Ni and 2.5 eV on Fe), from cells of slightly less and more volume with the shape and atoms relaxed, at 0 K", "program": "dft", "known_error": "In our tests of r²SCAN on three strongly magnetic metals, the net moment's fall with pressure was within 12% of the measured one in two of them, but three times too small in YFe₂, and in 29 crystals whose d ln m/d ln V was 1 or more, another meta-GGA found no magnetic order in half, and typically differed by a factor of two in the rest."}, "notes": ["The remaining notes are on the crystal's structure and ground state.", "r²SCAN+U can choose the wrong magnetic order, or give one to a crystal that really has none."], "caution": "The crystal's structure or ground state is in some doubt; see the notes after the results.", "values": {"log_moment_slope_with_log_volume": 0.59, "hydrostatic_bulk_modulus_GPa": 150}, "structure": {"cell": {"a": 7.667}, "sites": [["Sr", "8c", 0.25, 0.25, 0.25], ["Ni", "2a", 0, 0, 0], ["Fe", "6b", 0, 0.5, 0.5], ["O", "12d", 0.25, 0, 0.5], ["O", "12e", 0.2556, 0, 0]], "relaxed_in": "r²SCAN+U (U = 2.4 eV on Ni and 2.5 eV on Fe)", "starting_structure": "a calculated one from the Alexandria database"}, "ground_state": {"method": "r²SCAN+U", "program": "dft", "energy_above_hull_meV_per_atom": 23, "magnetic_order": "ferromagnetic"}, "notes_on_the_results": {"notes": ["With 2% less and more volume (steps of 0.02 in ln V), and the shape and atoms relaxed, in the same magnetic order, the pressure changes by +3.16 and −2.83 GPa, which is a bulk modulus of 150 GPa.", "The integral of the spin density's size, which is 0.70 μB per atom, changes by −1.15% when squeezed and by +1.20% when stretched, so d ln m/d ln V is 0.59. The net moment changes by −0.102 and +0.137 μB per formula unit.", "The remaining notes are on the crystal's structure and ground state.", "The crystal comes out as a metal with its U, which suits insulators: a U favours moments, and an order of charges or orbitals that would open a gap can be missed."]}, "run_times": {"this_property": ["r²SCAN+U relaxation in a fixed cell, 3 runs (20 atoms, 8×8×8 k-mesh, spin-polarised, 3 steps): 18 to 42 s each on 16 vCPUs (Intel Xeon), summing to 89 s."]}}